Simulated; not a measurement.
{"formula": "Ti3O", "space_group": "Cmmm", "property": "orbital make-up of the electronic states", "method": {"name": "r²SCAN, with Löwdin's projections of the states", "program": "our DFT code", "known_error": "In our tests on 61 crystals, our DFT code and VASP agreed within 0.05 eV on a centre and 1 point on a share nine times in ten, but another choice of orbitals often changes a share by 10 to 60% of itself, and typically moves a centre by 0.1 eV, or by 0.3 for an early metal's d and 0.7 for a metal's p."}, "notes": ["Our DFT code projects the states on free atoms' orbitals, made orthogonal by Löwdin's method, and our own script averages over energy, so counts and shares are approximate.", "A shell's centre is the mean energy of the middle 80% of its filled states, over all its element's atoms, and its marks are the means around their 10% and 90% points. Its count includes its share of the bonds, so a formally empty shell has one too.", "What a shell has below the lowest energy that is counted, as in the 2s bands of N, O and F, is left out, so its count can be short.", "Energies are from the Fermi level, and states are counted down to −12 eV. A shell may have gaps between its marks, so its centre is a mean and needn't be a level. Weight in a distant band can pull a mark far out, and the centre too.", "Densities of states are of both spins, and are converged to about 5%, except beside narrow peaks and in dips. Those at the Fermi level are averaged over about 0.1 eV, so beside a steep edge they take in its tail.", "The rest of the states lies in shells that aren't named, such as most elements' outer s, or in no orbital, as between the atoms. Most metals' empty p shells aren't projected on, so their neighbours' counts and shares take in part of that weight."], "structure": {"cell": {"a": 4.446, "b": 8.257, "c": 2.909}, "sites": [["Ti", "2a", 0, 0, 0], ["Ti", "4j", 0, 0.3267, 0.5], ["O", "2b", 0.5, 0, 0]], "relaxed_in": "r²SCAN", "starting_structure": "a calculated one from the Open Quantum Materials Database"}, "values": {"filled_shells": {"Ti 3d": {"electrons_per_atom": 2.9, "centre_eV": -1.58, "lower_mark_eV": -5.3, "upper_mark_eV": -0.5}, "O 2p": {"electrons_per_atom": 4.9, "centre_eV": -7.48, "lower_mark_eV": -8.1, "upper_mark_eV": -6.3}}, "states_at_the_fermi_level_per_eV_per_atom": 0.51, "mean_states_per_eV_per_atom_in_ranges_from_the_fermi_level": {"−1.5 to 0 eV": 0.81, "−0.3 to 0 eV": 0.43, "0 to 0.3 eV": 0.52, "0 to 1.5 eV": 0.85}, "shares_at_the_fermi_level_percent": {"Ti 3d": 93, "O 2p": 1, "the rest": 6}, "states_at_the_fermi_level_per_eV_per_atom_of_its_element": {"Ti 3d": 0.63, "O 2p": 0.022}}, "ground_state": {"method": "r²SCAN", "program": "our DFT code", "energy_above_hull_meV_per_atom": 0, "magnetic_order": "none"}, "notes_on_the_results": {"notes": ["Within 1.5 eV of the Fermi level the density of states, per eV and atom and averaged over about 0.1 eV, is highest (1.32) at the lower end of that range. Within 1.5 eV of the Fermi level it is lowest (0.32) at −0.30 eV."]}, "run_times": {"this_property": ["Our DFT code, r²SCAN single point with density of states (4 atoms, 972 k-points, 6,647-point k-mesh for the density of states): 31 s on 4 vCPUs (AMD EPYC)."]}}